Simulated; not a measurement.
{"formula": "IrPd2Ga2", "space_group": "Cmmm", "property": "Mössbauer parameters", "of": {"nucleus": "193Ir"}, "method": {"name": "r²SCAN", "program": "dft", "known_error": "These runs use's own PAW data, which differ from the ground state's."}, "notes": ["Spin–orbit coupling is left out, which can move the gradients at and beside Ir. In our tests it moved some heavy elements' by next to nothing, and Bi's in Bi₂Se₃ by over half."], "structure": {"cell": {"a": 2.966, "b": 16.825, "c": 2.953}, "sites": [["Ir", "2a", 0, 0, 0], ["Pd", "4i", 0, 0.1803, 0], ["Ga", "4j", 0, 0.4058, 0.5]], "relaxed_in": "r²SCAN", "starting_structure": "a calculated one from the Alexandria database"}, "values": {"sites": {"Ir": {"isomer_shift_mm_per_s": -1.13, "quadrupole_splitting_mm_per_s": 0.73, "Vzz_1e21_V_per_m2": 4.55, "asymmetry": 0.51, "Vzz_axis": "along b"}}}, "ground_state": {"method": "r²SCAN", "program": "dft", "energy_above_hull_meV_per_atom": 83, "magnetic_order": "none"}, "notes_on_the_results": {"notes": ["The parameters are for atoms at rest. Velocities are for the γ ray of 73 keV. The splitting has the sign of eQVzz, for the ground level's tabulated quadrupole moment Q of +751 mb (Stone, IAEA, INDC(NDS)-0833, 2021).", "By Löwdin's projections in the DFT code, Ir's d orbitals hold 8.14 electrons, and dxy + dx²−y² − (dxz + dyz)/2 − dz² is −0.09, with z along the axis of Vzz. These counts move charge from anions to cations, so they compare only between sites with like neighbours, and to about 0.03 electron. A positive imbalance makes Vzz more positive, but uneven p orbitals, which aren't counted, often outweigh it.", "The isomer shift is against Ir metal, from the density at the nucleus by a straight line that is fitted to the measured shifts of 7 sites. So few sites make the known error itself unsure, and five of them are complex ions, which we calculated in salts of our own choice."]}, "run_times": {"this_property": ["r²SCAN single point with electric field gradients (5 atoms, 5,400 k-points): 70 s on 4 vCPUs (Intel Xeon).", "r²SCAN single point with electric field gradients on a coarser k-mesh as a check (5 atoms, 2,700 k-points): 48 s on 4 vCPUs (Intel Xeon).", "r²SCAN single point (5 atoms, 1,152 k-points): 40 s on 4 vCPUs (Intel Xeon).", "Together these used 11 vCPU-minutes."]}}